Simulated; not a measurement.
{"formula": "CuNiV4O12", "space_group": "C2", "property": "surface energy and band edges", "of": {"face": "(3 1 0)", "terminations": ["O, with 2 O (out of CuO2) at 0.74 Å, V at 1.00 Å, VO at 1.59 Å, O at 2.57 Å, O at 2.90 Å, O at 3.14 Å, CuO2 at 3.64 Å, V at 3.90 Å, Ni (out of NiO2) at 4.10 Å, VO at 4.48 Å, O at 4.67 Å and O at 5.06 Å beneath it as cut", "O, with 2 O (out of NiO2) at 0.70 Å, V at 1.02 Å, VO at 1.52 Å, O at 2.66 Å, O at 2.90 Å, O at 3.06 Å, NiO2 at 3.61 Å, V at 3.91 Å, Cu (out of CuO2) at 4.09 Å, VO at 4.41 Å, O at 4.58 Å and O at 5.15 Å beneath it as cut"]}, "method": {"name": "r²SCAN+U (U = 2.4 eV on Ni and 1 eV on V) on a slab", "program": "dft"}, "notes": ["The cut isn't flat, but goes round some atoms.", "The cut breaks 3.7 Cu–O (1.95 Å) and 3.7 Ni–O (1.98 Å) bonds per nm², for the two new faces together.", "The slab's two sides differ, so its energy and stress are their means, and any pair of numbers is in the order of the terminations.", "With a U, the d or f electrons at a face may have several states, and no other was sought.", "The slab is bare and stoichiometric. A learned potential (PET-OMat) chose its cut and starting positions, from which r²SCAN+U relaxed it, with its middle held.", "The remaining notes are on the crystal's structure and ground state.", "r²SCAN binds monovalent Cu in oxides too weakly against divalent Cu and the metal, by about 0.1 eV for each Cu atom in our test against measurement. So it makes Cu₂O unstable against CuO and Cu, though the real one is stable.", "r²SCAN+U can choose the wrong magnetic order, or give one to a crystal that really has none."], "caution": "Some of these results are doubtful; see the notes after them.", "structure": {"cell": {"a": 9.76, "b": 8.753, "c": 5.822, "beta": 109.39}, "sites": [["Cu", "2a", 0, -0.0021, 0], ["Ni", "2b", 0, 0.8363, 0.5], ["V", "4c", 0.1996, 0.5063, 0.4835], ["V", "4c", 0.205, 0.3229, 0.9915], ["O", "4c", 0.1103, 0.8376, 0.8924], ["O", "4c", 0.1203, 0.003, 0.4215], ["O", "4c", 0.1353, 0.4249, 0.1873], ["O", "4c", 0.1418, 0.4008, 0.6975], ["O", "4c", 0.1438, 0.6842, 0.4718], ["O", "4c", 0.1474, 0.1444, 0.9829]], "relaxed_in": "r²SCAN+U (U = 2.4 eV on Ni and 1 eV on V)", "starting_structure": "a calculated one from the Materials Project", "slab": {"atoms": 108, "thickness_A": 17.4, "surface_cell": {"a": 5.82, "b": 14.01, "gamma": 83.4}}}, "values": {"mean_surface_energy_J_per_m2": null, "ionisation_energy_eV": null, "electron_affinity_eV": null}, "ground_state": {"method": "r²SCAN+U", "program": "dft", "energy_above_hull_meV_per_atom": 10, "magnetic_order": "ferromagnetic", "kind_of_order_is_decided_in_this_method": false}, "notes_on_the_results": {"notes": ["Those differ slightly, which adds to the error of any difference between the runs, and can by itself fail a check.", "More than 3.5 Å below the face, neighbouring atoms move 0.5 Å against each other as the slab relaxes, so it may no longer be a piece of this crystal. So its figures are unreliable, and none is given as a value.", "The remaining notes are on the crystal's structure and ground state.", "The magnetic order is undecided, since the lowest states are too close to rank with confidence.", "The crystal has moments on Cu, which has no U, and in our tests on such compounds the gap in r²SCAN+U was typically a third of HSE06's."], "on_the_method": {"known_error": "None applies, since it gives no value."}}, "run_times": {"this_property": ["The learned potential PET-OMat, first guess at the structure, which DFT may not use (18 atoms): 9 s on 4 vCPUs (AMD EPYC).", "The learned potential PET-OMat, screening and relaxations of candidate slabs, 6 runs: from 95 s (at most 96 atoms, 1 face) to 6.6 min (at most 96 atoms, 12 faces) on 16 vCPUs, summing to 17 min.", "r²SCAN+U single point, 22 runs (spin-polarised): from 19 s (18 atoms, 72 k-points) to 9.3 min (90 atoms, 60 k-points, cell with vacuum) on 16 vCPUs (AMD EPYC), summing to 49 min.", "r²SCAN+U single point (18 atoms, 4×4×4 k-mesh, spin-polarised): 23 s on 4 vCPUs (AMD EPYC).", "r²SCAN+U single point (108 atoms, 40 k-points, spin-polarised, cell with vacuum): 12 min on 32 vCPUs (Intel Xeon).", "r²SCAN+U relaxation in a fixed cell, 5 runs (spin-polarised, cell with vacuum): from 62 s (54 atoms, 6 k-points, 5 steps) to 7.0 min (108 atoms, 8 k-points, 7 steps) on 16 vCPUs (AMD EPYC), summing to 17 min.", "r²SCAN+U single point with band energies, 3 runs (bands at 22 k-points, spin-polarised, cell with vacuum): from 3.5 min (90 atoms, 15 k-points) to 9.4 min (108 atoms, 10 k-points) on 16 vCPUs (AMD EPYC), summing to 19 min.", "r²SCAN+U single point with band energies (18 atoms, 36 k-points, bands at 1 k-point, spin-polarised): 19 s on 4 vCPUs (AMD EPYC).", "HSE06 single point with band energies (18 atoms, 36 k-points, bands at 1 k-point, spin-polarised): 40 s on 16 vCPUs (AMD EPYC).", "HSE06 single point, 2 runs (54 atoms, 6 k-points, spin-polarised, cell with vacuum): 3.5 to 5.9 min each on 16 vCPUs (AMD EPYC).", "r²SCAN+U relaxation in a fixed cell (72 atoms, 6 k-points, spin-polarised, cell with vacuum, 10 steps): 33 min on 16 vCPUs (AMD EPYC).", "Together these used 45 vCPU-hours.", "These runs were for 6 cuts of its faces together."]}}